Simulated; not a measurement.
{"formula": "La3MoO7", "space_group": "Pmn2_1", "property": "phonon spectrum", "method": {"name": "harmonic phonons by finite displacements in r²SCAN+U", "program": "Our DFT code for the forces and phonopy 4.13 for the interpolation, with our own scripts for the force constants and sums", "known_error": "In our tests of r²SCAN, 11 of 136 crystals with a measured structure had an imaginary mode, and in 7 crystals whose lowest mode was at 20i to 73i cm⁻¹, VASP's lay within 9 cm⁻¹ of it."}, "notes": ["The force constants are from frozen waves at 8 distinct wavevectors, on a superlattice that is at least 15 Å across.", "The LO–TO splitting is from Born charges and ε∞ found by perturbation theory in our DFT code with PBEsol+U, on the crystal as relaxed in PBEsol+U, with a U of 4.38 eV on Mo, so the longitudinal modes and the highest frequency are less sure than the rest.", "The zone's boundary is listed only where a wave doubles the cell.", "The dispersion's lines are in the reciprocal axes of the conventional cell, and run from Γ up to the wave that doubles the primitive cell. A point with * is interpolated, which is least sure for the lowest branches, and can make a real mode imaginary. At ζ = 0 the longitudinal modes have their shift for that direction. Only the lowest and the highest modes are listed, and … stands for the rest.", "A negative frequency is an imaginary one.", "Wavevectors q are in the reciprocal axes of the conventional cell.", "The remaining notes are on the crystal's structure and ground state.", "The gap in r²SCAN+U may be too narrow, but a U on Mo or W can also open a gap in a crystal that is really a metal.", "r²SCAN+U can choose the wrong magnetic order, or give one to a crystal that really has none.", "A U can give moments to a compound with one d electron that really has none, as it does the metal SrVO₃, and VO₂, whose ions really pair.", "With a U, an order of the d orbitals can distort a crystal far more than it really does."], "caution": "Some of these results are doubtful; see the notes after them.", "values": {"has_imaginary_modes": true, "most_imaginary_frequency_cm-1": -437, "most_imaginary_at": "q = (0, 0, 1/2)", "highest_frequency_cm-1": 734, "optical_frequencies_at_gamma_cm-1": [-433, -427, 25, 62, 70, 71, 75, 79, 82, 82, 83, 84, 85, 88, 89, 90, 94, 104, 106, 110, 112, 112, 118, 122, 122, 125, 131, 133, 134, 135, 137, 137, 140, 140, 144, 146, 152, 165, 167, 171, 179, 183, 187, 188, 188, 199, 213, 217, 227, 227, 232, 236, 236, 243, 245, 245, 247, 251, 253, 257, 260, 264, 269, 271, 273, 276, 285, 286, 288, 295, 295, 297, 300, 308, 313, 318, 322, 322, 324, 326, 334, 337, 338, 339, 344, 349, 352, 356, 356, 359, 369, 373, 374, 381, 386, 387, 395, 396, 398, 404, 405, 412, 422, 423, 430, 436, 447, 458, 467, 473, 480, 493, 500, 507, 512, 516, 522, 528, 539, 543, 570, 585, 588, 630, 653, 702, 707, 728, 732], "frequencies_at_zone_boundary_cm-1": {"q = (0, 0, 1/2)": [-437, -437, 36, 36, 38, 38, 49, 49, 53, 53, 59, 59, 77, 77, 87, 87, 97, 97, 104, 104, 105, 105, 113, 113, 117, 117, 124, 124, 127, 127, 136, 136, 140, 140, 152, 152, 154, 154, 163, 163, 171, 171, 174, 174, 181, 181, 197, 197, 208, 208, 210, 210, 226, 226, 238, 238, 248, 248, 250, 250, 252, 252, 261, 261, 264, 264, 276, 276, 277, 277, 292, 292, 303, 303, 314, 314, 316, 316, 317, 317, 322, 322, 323, 323, 341, 341, 354, 354, 360, 360, 362, 362, 371, 371, 372, 372, 380, 380, 385, 385, 386, 386, 408, 408, 424, 424, 427, 427, 446, 446, 478, 478, 497, 497, 507, 507, 513, 513, 520, 520, 539, 539, 564, 564, 618, 618, 645, 645, 704, 704, 732, 732], "q = (1/2, 0, 1/2)": [-426, -426, 32, 32, 48, 48, 54, 54, 64, 64, 69, 69, 75, 75, 79, 79, 88, 88, 102, 102, 108, 108, 113, 113, 116, 116, 128, 128, 130, 130, 137, 137, 140, 140, 145, 145, 154, 154, 158, 158, 166, 166, 179, 179, 188, 188, 200, 200, 206, 206, 216, 216, 223, 223, 241, 241, 246, 246, 250, 250, 257, 257, 264, 264, 273, 273, 280, 280, 286, 286, 293, 293, 304, 304, 310, 310, 313, 313, 316, 316, 322, 322, 323, 323, 326, 326, 354, 354, 359, 359, 363, 363, 369, 369, 375, 375, 378, 378, 386, 386, 391, 391, 408, 408, 422, 422, 435, 435, 444, 444, 469, 469, 489, 489, 511, 511, 516, 516, 531, 531, 541, 541, 568, 568, 588, 588, 658, 658, 704, 704, 732, 732], "q = (1/2, 0, 0)": [-421, -421, 38, 38, 50, 50, 63, 63, 69, 69, 80, 80, 84, 84, 91, 91, 94, 94, 97, 97, 105, 105, 110, 110, 119, 119, 120, 120, 126, 126, 132, 132, 135, 135, 142, 142, 144, 144, 144, 144, 154, 154, 164, 164, 196, 196, 206, 206, 211, 211, 216, 216, 227, 227, 239, 239, 244, 244, 249, 249, 251, 251, 255, 255, 273, 273, 280, 280, 286, 286, 292, 292, 293, 293, 307, 307, 308, 308, 320, 320, 321, 321, 327, 327, 336, 336, 343, 343, 347, 347, 365, 365, 367, 367, 380, 380, 385, 385, 392, 392, 396, 396, 406, 406, 423, 423, 434, 434, 456, 456, 468, 468, 480, 480, 502, 502, 514, 514, 522, 522, 541, 541, 563, 563, 615, 615, 659, 659, 704, 704, 730, 730], "q = (0, 1/2, 0)": [-344, -294, 52, 54, 54, 59, 66, 71, 73, 77, 78, 80, 83, 86, 89, 89, 96, 97, 98, 102, 109, 112, 112, 113, 115, 115, 116, 118, 129, 130, 133, 135, 138, 138, 142, 144, 144, 144, 153, 157, 158, 158, 183, 186, 192, 196, 198, 200, 205, 207, 211, 211, 212, 214, 231, 232, 238, 240, 242, 246, 251, 256, 263, 269, 275, 278, 281, 288, 289, 292, 292, 294, 300, 302, 304, 310, 313, 314, 317, 320, 324, 329, 330, 333, 337, 338, 341, 342, 342, 355, 355, 358, 374, 374, 375, 375, 378, 383, 390, 393, 394, 407, 409, 409, 416, 421, 430, 437, 442, 449, 460, 465, 482, 483, 498, 500, 508, 511, 529, 533, 551, 565, 572, 579, 601, 616, 625, 631, 716, 716, 725, 728], "q = (0, 1/2, 1/2)": [-318, -318, 33, 33, 42, 42, 49, 49, 56, 56, 85, 85, 87, 87, 93, 93, 95, 95, 96, 96, 105, 105, 106, 106, 125, 125, 129, 129, 132, 132, 132, 132, 139, 139, 154, 154, 164, 164, 172, 172, 177, 177, 182, 182, 189, 189, 193, 193, 198, 198, 207, 207, 208, 208, 232, 232, 242, 242, 244, 244, 255, 255, 270, 270, 282, 282, 283, 283, 288, 288, 289, 289, 298, 298, 305, 305, 313, 313, 315, 315, 322, 322, 334, 334, 342, 342, 350, 350, 355, 355, 356, 356, 373, 373, 375, 375, 379, 379, 391, 391, 395, 395, 402, 402, 427, 427, 438, 438, 442, 442, 453, 453, 492, 492, 506, 506, 525, 525, 543, 543, 559, 559, 579, 579, 600, 600, 625, 625, 718, 718, 726, 726], "q = (1/2, 1/2, 0)": [-312, -312, 52, 52, 58, 58, 70, 70, 73, 73, 75, 75, 80, 80, 88, 88, 94, 94, 106, 106, 110, 110, 114, 114, 118, 118, 123, 123, 130, 130, 136, 136, 139, 139, 143, 143, 149, 149, 151, 151, 158, 158, 185, 185, 194, 194, 199, 199, 206, 206, 210, 210, 210, 210, 230, 230, 241, 241, 253, 253, 261, 261, 266, 266, 272, 272, 284, 284, 287, 287, 294, 294, 297, 297, 302, 302, 308, 308, 315, 315, 323, 323, 330, 330, 338, 338, 343, 343, 347, 347, 358, 358, 374, 374, 380, 380, 386, 386, 386, 386, 397, 397, 405, 405, 429, 429, 435, 435, 439, 439, 456, 456, 488, 488, 501, 501, 531, 531, 534, 534, 553, 553, 558, 558, 617, 617, 626, 626, 716, 716, 725, 725], "q = (1/2, 1/2, 1/2)": [-307, -307, 32, 32, 40, 40, 50, 50, 63, 63, 84, 84, 89, 89, 91, 91, 95, 95, 100, 100, 106, 106, 114, 114, 123, 123, 128, 128, 131, 131, 134, 134, 135, 135, 155, 155, 165, 165, 166, 166, 178, 178, 185, 185, 193, 193, 193, 193, 197, 197, 206, 206, 209, 209, 232, 232, 242, 242, 257, 257, 262, 262, 267, 267, 280, 280, 283, 283, 286, 286, 294, 294, 299, 299, 305, 305, 311, 311, 316, 316, 320, 320, 331, 331, 340, 340, 345, 345, 355, 355, 358, 358, 366, 366, 375, 375, 377, 377, 394, 394, 397, 397, 405, 405, 429, 429, 435, 435, 438, 438, 460, 460, 493, 493, 503, 503, 525, 525, 532, 532, 564, 564, 567, 567, 617, 617, 619, 619, 717, 717, 726, 726]}, "dispersion_cm-1": {"(ζ, 0, 0)": {"ζ = 0": [-433, -416, 0, 0, 0, 25, 70, 71, 71, 75, 79, 82, 83, 84, 84, 85, 89, 89, "…", 653, 702, 707, 728, 732], "ζ = 1/4*": [-429, -417, 22, 26, 33, 47, 67, 69, 71, 72, 74, 77, 82, 83, 85, "…", 657, 702, 706, 728, 732], "ζ = 1/2": [-421, -421, 38, 38, 50, 50, 63, 63, 69, 69, 80, 80, 84, 84, 91, 91, 93, 93, 97, 97, 105, 105, 109, 109, 119, 119, 120, 120, 126, 126, "…", 563, 563, 615, 615, 659, 659, 704, 704, 730, 730]}, "(0, ζ, 0)": {"ζ = 0": [-433, -427, 0, 0, 0, 25, 62, 70, 71, 75, 79, 82, 82, 83, 84, 85, 88, "…", 653, 702, 707, 728, 733], "ζ = 1/4*": [-394, -366, 30, 38, 42, 58, 60, 67, 68, 72, 80, 82, 84, 86, 87, "…", 639, 704, 709, 728, 733], "ζ = 1/2": [-344, -294, 52, 53, 54, 59, 66, 71, 73, 77, 78, 80, 83, 86, 89, "…", 625, 631, 716, 716, 725, 728]}, "(0, 0, ζ)": {"ζ = 0": [-433, -427, 0, 0, 0, 25, 62, 71, 72, 75, 79, 82, 82, 83, 84, 85, 88, 89, "…", 653, 703, 707, 731, 732], "ζ = 1/4*": [-434, -432, 29, 30, 31, 36, 46, 53, 63, 63, 67, 78, 79, 84, 87, "…", 646, 704, 706, 732, 732], "ζ = 1/2": [-437, -437, 36, 36, 38, 38, 49, 49, 53, 53, 59, 59, 77, 77, 87, 87, 97, 97, 103, 103, 105, 105, 113, 113, 117, 117, 124, 124, 127, 127, "…", 564, 564, 618, 618, 645, 645, 704, 704, 732, 732]}}, "density_of_states": {"bin_width_cm-1": 40, "percent_of_modes": [1, 6, 10, 10, 7, 6, 9, 10, 8, 8, 5, 3, 4, 3, 2, 2, 1, 2, 2], "percent_imaginary": 1.5}, "mean_frequency_cm-1": null, "zero_point_energy_meV_per_atom": null, "vibrational_entropy_J_per_K_mol_atoms": null, "isochoric_heat_capacity_J_per_K_mol_atoms": null}, "structure": {"cell": {"a": 11.149, "b": 7.716, "c": 7.625}, "sites": [["La", "2a", 0, 0.2414, 0], ["La", "2a", 0, 0.7419, 0.0624], ["La", "4b", 0.2216, 0.499, 0.73], ["La", "4b", 0.2244, 0.9982, 0.3407], ["Mo", "2a", 0, 0.2534, 0.5319], ["Mo", "2a", 0, 0.7527, 0.5366], ["O", "2a", 0, 0.0043, 0.4631], ["O", "2a", 0, 0.5037, 0.6081], ["O", "4b", 0.12, 0.7139, 0.344], ["O", "4b", 0.1214, 0.2148, 0.7324], ["O", "4b", 0.1259, 0.7906, 0.7065], ["O", "4b", 0.1311, 0.4956, 0.0109], ["O", "4b", 0.1316, 0.9974, 0.0641], ["O", "4b", 0.1336, 0.2922, 0.3842]], "relaxed_in": "r²SCAN+U (U = 2.7 eV on Mo)", "starting_structure": "a calculated one from the Materials Project"}, "ground_state": {"method": "r²SCAN+U", "program": "our DFT code", "energy_above_hull_meV_per_atom": 6, "magnetic_order": "ferromagnetic", "kind_of_order_is_decided_in_this_method": false}, "notes_on_the_results": {"notes": ["There are imaginary modes at 8 of the 8 wavevectors that were calculated. The lowest calculated mode is 437i cm⁻¹ at q = (0, 0, 1/2). It has 93% of its kinetic energy on O. O moves furthest. So the crystal, as calculated, would distort at 0 K.", "The optical frequencies at Γ are without the shift of the longitudinal modes, which takes none above the highest.", "The sums over the modes don't count as values, since they need every mode to be real. With every imaginary mode, which is 1.5% of all, taken as a real one of the same size, the sums over the zone give a mean frequency of 292 cm⁻¹, a zero-point energy of 54.4 meV per atom, and at 298 K an entropy of 23.9 and a heat capacity of 20.6 J/(K·mol of atoms). The lowest gap in the spectrum runs from 659 to 702 cm⁻¹.", "In a magnet with a gap, an imaginary mode of over half the spectrum's highest frequency may mean that the electrons' calculated state is itself unstable, or nearly so, to another order of charges or orbitals. Its size may then be far off, and it needn't show that the real crystal distorts.", "The forces are those of its calculated ferromagnetic order at 0 K.", "Its d or f orbitals are ordered, and how its modes split depends on which of their states the search found.", "The remaining notes are on the crystal's structure and ground state.", "The crystal's relaxation began in space group Pnma with 44 atoms in the primitive cell, and didn't keep that symmetry.", "The crystal lies 6 meV per atom above another structure of this formula, one from the Materials Project in space group P2_12_12_1.", "The magnetic order is undecided, since the lowest states are too close to rank with confidence.", "The gap depends on the order: in r²SCAN+U and on the same k-points, another state, with opposed spins and no net moment, has a gap that is 0.10 eV wider."]}, "run_times": {"this_property": ["Our DFT code, r²SCAN+U single point, 314 runs (spin-polarised): from 74 s (44 atoms, 32 k-points) to 13 min (88 atoms, 16 k-points) on 16 vCPUs, summing to 23 h.", "Our DFT code, PBEsol+U single point, 2 runs (44 atoms, 18 k-points, spin-polarised): 92 s to 2.6 min each on 4 vCPUs (AMD EPYC).", "Our DFT code, PBEsol+U search for the lowest filling of the orbitals (44 atoms, 4 k-points, spin-polarised, light settings): 18 min on 4 vCPUs (AMD EPYC).", "Our DFT code, PBEsol+U relaxation, 2 runs (44 atoms, spin-polarised): 98 s (72 k-points, 2 steps) and 2.0 min (18 k-points, 11 steps) on 16 vCPUs (AMD EPYC).", "Our DFT code, PBEsol+U single point with band energies, 2 runs (44 atoms, 72 k-points, spin-polarised): 85 s (bands at 4 k-points) and 3.2 min (bands at 54 k-points) on 16 vCPUs (AMD EPYC).", "Our DFT code, PBEsol+U DFPT permittivity and Born charges with their ground state (44 atoms, 36 k-points, 144-point k-mesh for the field's response in a reduced basis, spin-polarised): 14 min on 32 vCPUs (AMD EPYC).", "phonopy, phonon spectrum and thermal properties from given force constants (44 atoms): 12 s on 4 vCPUs (AMD EPYC).", "phonopy, phonon density of states from given force constants (44 atoms): 3 s on 4 vCPUs (AMD EPYC).", "phonopy, phonon dispersion from given force constants (44 atoms): 3 s on 4 vCPUs (AMD EPYC).", "Together these used 374 vCPU-hours."]}}